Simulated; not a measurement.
{"formula": "Mg5InSn6", "space_group": "Immm", "property": "electric field gradients and quadrupole couplings", "method": {"name": "r²SCAN", "program": "dft", "known_error": "In our tests on 74 crystals, 83 quadrupole couplings of various elements lay typically 10% from the measured ones, and within 25% four times in five, though small ones can be far off."}, "notes": ["The gradients are for atoms at rest. Vzz is the tensor's principal value of largest size. A coupling is the size of eQVzz/h, for the isotope's tabulated quadrupole moment Q (Stone, IAEA, INDC(NDS)-0833, 2021). A site's number counts its element's sites in the structure's order.", "Spin–orbit coupling is left out, which can move the gradients at and beside In and Sn. In our tests it moved some heavy elements' by next to nothing, and Bi's in Bi₂Se₃ by over half.", "The remaining notes are on the crystal's structure and ground state.", "r²SCAN puts grey tin, the reference for Sn, about 0.1 eV per atom too far below white tin, the metal (against the real difference in Mehl et al., arXiv:2010.07168). So a metal's formation energy can be about 0.1 eV too high for each Sn atom, as our fit to measured intermetallics also finds, with a wide scatter. That changes its energy above the hull only where elemental Sn is a competing phase."], "caution": "Some of these results are doubtful; see the notes after them.", "values": {"sites": {"Mg1": {"Vzz_1e21_V_per_m2": -0.18, "asymmetry": 0.96, "isotope": "25Mg", "quadrupole_coupling_size_MHz": 0.854, "highest_NQR_line_MHz": 0.227}, "Mg2": {"Vzz_1e21_V_per_m2": 0.35, "asymmetry": 0.13, "isotope": "25Mg", "quadrupole_coupling_size_MHz": 1.69, "highest_NQR_line_MHz": 0.505}, "Mg3": {"Vzz_1e21_V_per_m2": 0.2, "asymmetry": 0.61, "isotope": "25Mg", "quadrupole_coupling_size_MHz": 0.957, "highest_NQR_line_MHz": 0.27}, "In": {"Vzz_1e21_V_per_m2": -2.04, "asymmetry": 0.97, "isotope": "115In", "quadrupole_coupling_size_MHz": 38.0, "highest_NQR_line_MHz": 5.83}, "Sn1": {"Vzz_1e21_V_per_m2": 8.34, "asymmetry": 0.93}, "Sn2": {"Vzz_1e21_V_per_m2": -10.3, "asymmetry": 0.24}}}, "structure": {"cell": {"a": 4.836, "b": 8.728, "c": 13.664}, "sites": [["Mg", "2a", 0, 0, 0], ["Mg", "4i", 0, 0, 0.3428], ["Mg", "4j", 0.5, 0, 0.1738], ["In", "2d", 0.5, 0, 0.5], ["Sn", "4h", 0, 0.2662, 0.5], ["Sn", "8l", 0, 0.2411, 0.1695]], "relaxed_in": "r²SCAN", "starting_structure": "a calculated one from the Alexandria database"}, "ground_state": {"method": "r²SCAN", "program": "dft", "energy_above_hull_meV_per_atom": 122, "magnetic_order": "none"}, "notes_on_the_results": {"notes": ["At In, a coarser mesh of k-points changes the gradient by 9%.", "By Löwdin's projections, In's p orbital along the axis of Vzz holds 0.74 electrons, and the two across it 0.65 each on average. These counts move charge from anions to cations, so they compare only between sites with like neighbours, and to about 0.03 electron. In our tests an imbalance of under 0.2 electron followed the gradient poorly.", "At Mg1, Mg2, Mg3, Sn1 and Sn2, a coarser mesh of k-points may change the gradient by up to a quarter, or by 0.04 × 10²¹ V/m² where it is small.", "Where the asymmetry is near 1, Vzz's sign and axis say little.", "The remaining notes are on the crystal's structure and ground state.", "The crystal's relaxation began in space group C2/m with 12 atoms in the primitive cell, and ended within 0.03 Å of the higher symmetry of space group Immm."]}, "run_times": {"this_property": ["r²SCAN single point with electric field gradients, 2 runs (12 atoms): 9 s (324 k-points) and 16 s (675 k-points) on 16 vCPUs (AMD EPYC).", "r²SCAN single point (12 atoms, 300 k-points): 34 s on 4 vCPUs (AMD EPYC).", "Together these used 8.9 vCPU-minutes."]}}